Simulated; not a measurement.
{"material": "amorphous SiO₂/largely crystalline HfO₂ with an oxide layer of Ag, at 10.9×10¹⁴ cations/cm²", "family": "thinner and thicker dipole layers between amorphous silica and largely crystalline hafnia", "design": {"dopant": "Ag", "codopant": null, "share": 50, "cations": 12}, "added_cations_1e14_per_cm2": {"Ag": 10.88}, "method": "Learned potentials made this structure. NEP89 quenched the two films, and PET-MAD relaxed them, and then, with every mass set to 25 u, melted the middle of the stack at 5000 K, held it at 3200 K for 4.5 ps, cooled it to 1400 K in 9 ps and then to 100 K, and relaxed it. r²SCAN at 500 eV (PAW, Γ point, dipole correction) then relaxed it for up to 12 steps, towards 0.12 eV/Å. Atoms tagged 0 stayed where the potentials put them, and those tagged 2 moved as one body. The undoped stacks' and crystalline oxides' values were calculated beforehand in the DFT code, with the same PAW files. A threshold shift is the vacuum step of a blank, which is the same stack with a layer of HfO₂, less this stack's. The blank's layer has as many cations as this one. What HSE06 adds to the blank is taken from a blank with eight. No cell was tested for whether bonds still join the silica to the hafnia.", "check_against_measurements": "At this dose the method failed its check. With La, Al and Y, mean shifts from the blank were 0.37 V off, where predicting no shift gives 0.29, though the three came out in the measured order. From the stack with no layer, which wasn't the check's zero, they were 0.20 V off. The measured values were interpolated or scaled from other doses, and the other elements and quantities are unchecked at this one. No measured shift was compared for Ag.", "limits": "There is no silicon channel, gate metal or fixed charge, and the layer was put at the interface by hand. The potentials have no explicit long-range electrostatics. PET-MAD's energies favour large dipoles more than r²SCAN's do, so it probably exaggerates differences between layers. The slab's free faces can set its gap. The melt's height is fixed by an assumed volume for each oxide, which the added thickness mostly repeats.", "note": "This is one small glass. Its step scatters from glass to glass by 0.6 to 1.2 V, depending on the layer, so only the mean of many is a prediction. A state's shares are as the DFT code divides it among the atoms, and another division would give other shares.", "zero_of_the_shifts": "The blank only adds HfO₂ to HfO₂, which should shift nothing, yet its vacuum step lies 0.41 ± 0.05 V from that of the stack with no layer, for an unknown cause. So the zero of these shifts is unsure by about that much, and those from the blank were mostly more negative than the measured ones.", "threshold_shift_of_all_cells_V": {"mean": -1.134, "standard_error": 0.082, "cells": 111, "mean_from_the_stack_with_no_layer": -0.73}, "r2SCAN": {"vacuum_step_hafnia_less_silica_eV": -1.357, "slab_gap_eV": 0.713, "highest_filled_state_shares": {"O": 0.41, "Si": 0.02, "Hf": 0.0, "Ag": 0.57}, "lowest_empty_state_shares": {"O": 0.31, "Si": 0.01, "Hf": 0.02, "Ag": 0.66}, "threshold_shift_V": -0.893, "largest_force_left_eV_per_angstrom": 0.227, "dopants": {"Ag": {"effective_coordination_number": 2.41, "oxygen_bond_angstrom": 2.202, "share_of_its_oxygens_on_Si": 0.61, "share_of_its_oxygens_on_Hf": 0.39}}, "Si_O_Si_bridges": 43, "oxygens_on_one_Si": 10, "O_O_bonds": 0}, "structure_from_the_learned_potentials": {"cell_angstrom": [10.5, 10.5, 29.0], "elements": "O O O O O Si Si Si Si O Si Si O O O O O O O O Si Si O O Si Si O O O O Si O O Si Si O O Si O O Si Si Si Si O Si O O O O O O Si Si O O O Si O O O O O Si O O O O O Si O O Hf O Hf Hf Hf Hf O O O O O O O O O O O Hf O O O O O O O O O O O O O O Hf Hf Hf O O O O O Hf Hf Hf O O O O O Hf Hf Hf Hf Hf Hf O Hf O Hf Hf O O O O O Hf Hf O O Hf O O O Ag Ag Ag O Ag O O Ag O Ag Ag Ag Ag Ag Ag O O Ag", "tags": "011010011110010011100101011000111100001111111011100001110000000000111001221111211121211221222121121212211212212121211212122122221122111121222112111111111111111111", "positions_angstrom": [[1.5, 6.109, 8.407], [1.155, 0.003, 11.03], [7.94, 1.559, 12.011], [9.453, 1.032, 5.08], [8.053, 9.478, 11.582], [4.208, 8.184, 6.085], [9.647, 2.476, 5.875], [0.369, 6.906, 11.446], [7.732, 0.376, 10.921], [3.582, 9.602, 10.374], [7.568, 4.553, 9.393], [3.072, 6.487, 8.274], [7.533, 4.379, 7.777], [0.713, 5.29, 11.336], [8.498, 3.562, 5.462], [2.8, 2.696, 7.399], [2.43, 1.73, 9.72], [0.267, 2.69, 10.708], [5.424, 7.047, 11.788], [9.347, 2.106, 7.438], [7.524, 4.675, 6.19], [10.096, 4.156, 10.973], [7.769, 8.031, 7.519], [6.575, 3.68, 13.072], [6.704, 9.218, 7.549], [0.474, 7.37, 8.648], [9.899, 7.192, 12.653], [3.265, 4.152, 5.315], [8.193, 6.123, 5.806], [9.105, 8.671, 5.279], [1.455, 1.623, 11.005], [3.332, 8.785, 14.975], [8.775, 0.6, 9.618], [7.62, 3.161, 12.006], [9.963, 10.041, 5.592], [0.976, 9.902, 5.072], [5.645, 8.907, 6.364], [2.952, 1.328, 8.264], [6.045, 0.472, 10.602], [2.222, 2.063, 12.358], [4.998, 5.988, 10.629], [1.978, 9.189, 10.469], [2.226, 2.234, 14.011], [2.974, 10.189, 15.702], [10.092, 7.217, 10.003], [2.338, 2.895, 5.843], [0.744, 2.556, 14.592], [3.861, 6.692, 9.668], [6.492, 5.76, 9.774], [3.351, 7.867, 7.438], [0.69, 3.065, 5.711], [9.98, 10.101, 7.214], [4.397, 5.188, 5.953], [4.944, 10.198, 9.66], [5.839, 9.055, 8.928], [4.368, 4.636, 11.167], [5.934, 4.643, 5.75], [2.359, 10.478, 5.687], [3.961, 5.355, 7.522], [3.424, 9.337, 5.265], [2.252, 0.192, 7.32], [2.692, 1.472, 5.093], [4.458, 0.77, 8.528], [8.807, 7.499, 6.412], [10.143, 7.243, 7.275], [4.354, 6.725, 5.338], [1.364, 8.707, 9.019], [9.174, 4.708, 9.72], [7.142, 3.341, 10.388], [9.003, 0.622, 7.995], [7.481, 0.161, 7.566], [9.042, 3.962, 12.189], [3.913, 4.933, 23.499], [5.063, 3.182, 23.924], [8.023, 8.351, 19.84], [5.416, 6.642, 18.608], [8.049, 4.87, 19.704], [0.238, 6.484, 18.507], [10.313, 3.191, 23.928], [1.474, 10.141, 20.132], [1.519, 6.619, 20.247], [1.466, 3.211, 20.328], [2.621, 3.189, 23.875], [9.568, 1.225, 18.588], [5.383, 4.933, 22.11], [4.049, 6.588, 20.123], [10.006, 7.002, 16.668], [5.382, 8.434, 22.107], [10.309, 10.19, 23.923], [8.356, 8.234, 16.552], [7.868, 10.189, 23.873], [7.91, 8.438, 21.916], [5.384, 1.436, 22.105], [1.446, 8.221, 18.329], [2.618, 10.186, 23.87], [9.384, 8.959, 18.511], [4.214, 0.122, 16.703], [2.662, 1.441, 21.915], [4.073, 10.394, 19.681], [2.66, 8.44, 21.911], [2.836, 0.844, 14.565], [5.06, 10.185, 23.92], [5.058, 6.683, 23.922], [8.833, 9.857, 15.772], [0.554, 10.202, 18.215], [1.248, 10.191, 22.397], [2.857, 1.516, 19.841], [7.911, 4.937, 21.918], [10.309, 6.687, 23.924], [3.235, 3.458, 14.363], [7.866, 6.692, 23.873], [9.237, 6.643, 19.847], [6.502, 3.185, 22.398], [5.369, 10.109, 18.186], [1.252, 3.192, 22.399], [3.928, 3.127, 19.584], [4.268, 8.3, 18.261], [7.913, 1.44, 21.917], [7.037, 10.142, 20.228], [7.87, 3.189, 23.875], [0.131, 3.071, 18.798], [3.911, 8.434, 23.496], [9.161, 8.438, 23.501], [2.919, 4.887, 19.721], [6.498, 6.685, 22.399], [9.164, 4.937, 23.502], [2.617, 6.69, 23.866], [3.916, 1.435, 23.499], [9.208, 3.157, 20.169], [7.841, 1.56, 19.743], [6.499, 10.186, 22.398], [0.132, 8.44, 22.111], [6.544, 1.249, 18.216], [6.75, 3.224, 20.256], [1.551, 10.116, 16.498], [6.718, 6.763, 20.26], [9.165, 1.44, 23.502], [2.844, 8.333, 19.754], [0.134, 1.444, 22.111], [2.662, 4.935, 21.913], [1.246, 6.689, 22.395], [9.508, 4.673, 18.199], [7.298, 7.293, 15.193], [0.132, 4.939, 22.109], [7.682, 8.536, 13.463], [4.404, 7.974, 13.343], [4.82, 2.51, 11.365], [6.822, 8.387, 18.064], [5.595, 3.282, 17.906], [1.452, 4.817, 18.278], [1.705, 7.894, 11.441], [0.734, 4.498, 15.655], [4.044, 5.33, 17.933], [7.609, 7.602, 10.594], [9.954, 0.965, 15.117], [2.437, 6.847, 15.398], [6.85, 5.511, 14.114], [3.619, 4.396, 16.148], [3.847, 5.252, 13.259], [1.595, 1.596, 18.294], [6.83, 5.266, 18.164], [10.217, 6.896, 14.614]]}, "structure_after_r2SCAN": {"cell_angstrom": [10.5, 10.5, 29.0], "elements": "O O O O O Si Si Si Si O Si Si O O O O O O O O Si Si O O Si Si O O O O Si O O Si Si O O Si O O Si Si Si Si O Si O O O O O O Si Si O O O Si O O O O O Si O O O O O Si O O Hf O Hf Hf Hf Hf O O O O O O O O O O O Hf O O O O O O O O O O O O O O Hf Hf Hf O O O O O Hf Hf Hf O O O O O Hf Hf Hf Hf Hf Hf O Hf O Hf Hf O O O O O Hf Hf O O Hf O O O Ag Ag Ag O Ag O O Ag O Ag Ag Ag Ag Ag Ag O O Ag", "tags": "011010011110010011100101011000111100001111111011100001110000000000111001221111211121211221222121121212211212212121211212122122221122111121222112111111111111111111", "positions_angstrom": [[1.5, 6.109, 8.407], [1.067, -0.084, 10.96], [7.979, 1.46, 12.002], [9.453, 1.032, 5.08], [8.095, 9.389, 11.474], [4.208, 8.184, 6.085], [9.647, 2.476, 5.875], [0.367, 6.863, 11.428], [7.736, 0.309, 10.883], [3.562, 9.598, 10.362], [7.532, 4.481, 9.394], [3.072, 6.487, 8.274], [7.533, 4.379, 7.777], [0.671, 5.234, 11.354], [8.498, 3.562, 5.462], [2.8, 2.696, 7.399], [2.336, 1.691, 9.676], [0.203, 2.635, 10.738], [5.48, 7.02, 11.721], [9.347, 2.106, 7.438], [7.524, 4.675, 6.19], [10.045, 4.107, 10.992], [7.769, 8.031, 7.519], [6.5, 3.465, 13.032], [6.704, 9.218, 7.549], [0.472, 7.354, 8.64], [9.924, 7.168, 12.651], [3.265, 4.152, 5.315], [8.193, 6.123, 5.806], [9.105, 8.671, 5.279], [1.366, 1.524, 10.938], [3.126, 8.244, 14.844], [8.792, 0.592, 9.609], [7.594, 3.042, 11.967], [9.963, 10.041, 5.592], [0.976, 9.902, 5.072], [5.645, 8.907, 6.364], [2.952, 1.328, 8.264], [6.056, 0.416, 10.608], [2.209, 1.862, 12.267], [4.97, 5.927, 10.64], [1.968, 9.142, 10.44], [2.156, 1.789, 13.91], [2.717, 9.66, 15.502], [10.092, 7.181, 9.993], [2.338, 2.895, 5.843], [0.694, 2.176, 14.479], [3.843, 6.651, 9.681], [6.426, 5.646, 9.763], [3.351, 7.867, 7.438], [0.69, 3.065, 5.711], [9.98, 10.101, 7.214], [4.397, 5.188, 5.953], [4.939, 10.187, 9.658], [5.822, 9.043, 8.912], [4.319, 4.609, 11.241], [5.934, 4.643, 5.75], [2.359, 10.478, 5.687], [3.961, 5.355, 7.522], [3.424, 9.337, 5.265], [2.252, 0.192, 7.32], [2.692, 1.472, 5.093], [4.458, 0.77, 8.528], [8.807, 7.499, 6.412], [10.143, 7.243, 7.275], [4.354, 6.725, 5.338], [1.365, 8.681, 8.986], [9.13, 4.671, 9.746], [7.129, 3.237, 10.363], [9.003, 0.622, 7.995], [7.481, 0.161, 7.566], [8.973, 3.91, 12.201], [3.313, 4.25, 23.256], [4.463, 2.498, 23.681], [7.444, 7.644, 19.642], [4.807, 6.024, 18.407], [7.408, 4.179, 19.456], [-0.401, 5.835, 18.311], [9.713, 2.508, 23.685], [0.917, 9.457, 19.856], [0.899, 5.978, 19.991], [0.856, 2.547, 20.078], [2.021, 2.506, 23.632], [9.014, 0.555, 18.424], [4.783, 4.25, 21.867], [3.443, 5.944, 19.908], [9.283, 6.349, 16.49], [4.782, 7.751, 21.865], [9.709, 9.507, 23.68], [7.946, 7.843, 16.432], [7.268, 9.506, 23.63], [7.31, 7.755, 21.673], [4.784, 0.753, 21.862], [0.873, 7.525, 17.991], [2.018, 9.503, 23.628], [8.887, 8.239, 18.444], [3.9, -0.373, 16.532], [2.062, 0.758, 21.672], [3.517, 9.81, 19.475], [2.06, 7.757, 21.668], [2.589, 0.292, 14.329], [4.46, 9.502, 23.677], [4.458, 6.0, 23.68], [9.058, 9.402, 16.106], [-0.038, 9.566, 17.766], [0.648, 9.508, 22.154], [2.233, 0.863, 19.576], [7.311, 4.254, 21.675], [9.709, 6.004, 23.681], [3.317, 2.859, 14.271], [7.266, 6.008, 23.631], [8.61, 5.926, 19.664], [5.902, 2.502, 22.155], [4.89, 9.467, 18.084], [0.652, 2.508, 22.157], [3.302, 2.494, 19.279], [3.706, 7.714, 18.061], [7.313, 0.757, 21.674], [6.401, 9.451, 19.984], [7.27, 2.506, 23.632], [-0.488, 2.41, 18.556], [3.311, 7.751, 23.253], [8.561, 7.755, 23.258], [2.305, 4.241, 19.473], [5.898, 6.002, 22.156], [8.564, 4.254, 23.259], [2.017, 6.007, 23.624], [3.316, 0.752, 23.256], [8.61, 2.508, 19.947], [7.306, 0.878, 19.536], [5.899, 9.503, 22.155], [-0.468, 7.757, 21.868], [6.137, 0.539, 17.944], [6.151, 2.514, 20.014], [1.308, 9.51, 16.268], [6.113, 6.078, 20.028], [8.565, 0.757, 23.26], [2.202, 7.715, 19.487], [-0.466, 0.761, 21.869], [2.062, 4.252, 21.67], [0.646, 6.006, 22.152], [8.862, 4.013, 17.976], [6.907, 7.279, 14.901], [-0.468, 4.256, 21.866], [7.481, 8.411, 13.222], [4.273, 7.629, 13.256], [4.698, 2.452, 11.811], [6.309, 7.728, 17.838], [5.099, 2.511, 17.59], [0.818, 4.167, 18.026], [1.708, 7.837, 11.403], [0.526, 4.106, 15.537], [3.33, 4.855, 17.704], [7.627, 7.515, 10.43], [9.927, 0.524, 14.995], [2.165, 6.418, 15.498], [6.506, 5.426, 13.858], [3.326, 3.889, 15.969], [3.532, 4.952, 13.288], [0.984, 0.952, 18.013], [6.116, 4.552, 17.949], [9.892, 6.495, 14.535]]}, "run_times": ["melt and quench of 2 cells with the learned potential PET-MAD, 64 runs (162 atoms): 2,714 to 6,648 s each on 4 vCPUs (AMD EPYC, Intel Xeon).", "r²SCAN relaxation, 126 runs (162 atoms): 126 to 1,139 s each on 16 vCPUs (AMD EPYC, Intel Xeon).", "HSE06 single point, 3 runs (162 atoms): 479 to 527 s each on 16 vCPUs (AMD EPYC)."]}